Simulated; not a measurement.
{"property": "XPS core-level shifts at a defect", "host": "cuprite Cu₂O", "formula": "Cu2O", "space_group": "Pn-3m", "defect": "Cl on a site of O next to an interstitial H", "symbol": "Cl_O–H_i(-2)", "charge": -2, "series": ["Core-level shifts of Cl in cuprite Cu₂O", "Core-level shifts of the host's atoms around a guest on a site of O next to an interstitial H in cuprite Cu₂O"], "method": "Every value is calculated by DFT, and not measured, in the plane-wave PAW program VASP 6.6.1. The cell has 120 sites, on a lattice from r²SCAN in our DFT code, with one mean-value k-point, a cutoff of 410 eV, a finer grid for the density than usual and the PAW files Cl_GW, Cu, H and O. The start is the lowest state of this charge in an earlier search of many sites, shapes and spins, in r²SCAN and HSE06. Its relaxation is in the meta-GGA r²SCAN, as a closed shell. That state's bonds, charges and core levels are used to choose at most three atoms, within 5.5 Å of the defect. On that structure, r²SCAN, the screened hybrid HSE06 and the GGA PBEsol give each one's binding energy as the difference of two total energies (ΔSCF), without and with a whole core hole. Its electron leaves the cell, the valence electrons relax, and the atoms and the other core electrons are held. The hole has no spin, and there is no spin–orbit coupling. Such an energy holds a constant of the PAW file, so only its shift is given, from a reference in the same supercell. Our own code aligns each cell with the perfect one by its far atoms' core levels, and takes out the potential of a charged defect's images, as Kumagai and Oba's point charges (Phys. Rev. B 89, 195205) in the crystal's calculated static permittivity. Bader charges are from critic2, with the smooth valence density summed in the whole density's basins, so they can differ from all-electron ones. The warm-ups start from neutral atoms' density, which in a charged cell draws a harmless warning from VASP's mixer (BRMIX).", "definitions": "A positive shift is to a higher binding energy. It's that between two peaks of one sample, with one Fermi level, in the limit of few defects. A defect that moves the Fermi level also moves all the peaks together, which isn't counted. A charged defect's own potential is counted, with no screening by free carriers or by a nearby defect of the other sign. The initial-state part is from the Kohn–Sham core level in the ground state, and the screening part is the rest, which is negative where the electrons screen the hole better than at the reference. The final state is the one that an SCF with a closed shell reached, and there are no satellites, widths or intensities. Few atoms lie beside a dilute defect, so a shift doesn't show that its peak could be seen. A small v is a vacancy.", "lab_check": "This method missed its lab check, whose mark was a mean miss of 25%. On 36 shifts of a host's atom with one or two known bonds changed, r²SCAN's mean miss was 0.63 eV, or 56% of the measured shifts' mean size (59% in HSE06 and 52% in PBEsol). Of the 34 that were measured at 0.3 eV or more, it gave 33 the right sign and 1 almost no shift, but it gave the smaller shift of Si–H in silicon the wrong sign. All are lines of O, C, Si, Ge or As, so no metal's line was checked, and none was measured at a lone defect in a bulk crystal. They are of the same bond at a surface, at an interface or in a film, where its strain, screening and charge differ. Our shift was too large in 13 of the 14 where our defect was charged (mostly O–H), and too small in 15 of the 22 where it was neutral. On 6 shifts between two forms of a guest, mostly in heavily doped or implanted samples, r²SCAN's mean miss was 2.55 eV (89%), with every sign right. Most of that miss is from two shifts in SiO₂ between forms of opposite charge, which it made about 2.5 times too large.", "known_error": "In our tests in r²SCAN, a cell about twice as large moved 35 shifts at 16 charged defects by a mean 0.02 eV (1.5% of their mean size) and at most 0.08, and 12 shifts at 6 neutral ones by a mean 0.04 eV (6%) and at most 0.15, at a deep defect in silicon. A cutoff of 600 eV with harder PAW files for the light elements moved 20 shifts by a mean 0.01 eV (0.7%). Like atoms' core levels in the perfect cells differ by up to 0.04 eV, and mostly by under 0.01, so a shift of under 0.1 eV means little. Searching 61 defects again, with three times the random moves, found a lower state at 7 of their 183 stable charges (4%).", "notes": ["H has no core level."], "lines": [{"line": "Cl 2p", "atom": "Cl2", "which": "the defect's own Cl", "neighbours_in_r²SCAN": "5 Cu at 2.24 to 2.67 Å and 1 O at 2.82 Å", "Bader_charge_in_r²SCAN_e": -0.69, "against": "the line of Cl_O(+1) in the same crystal", "shift_eV": {"r²SCAN": -4.51, "HSE06": -4.93, "PBEsol": -4.34}, "agreement_between_methods": "The three methods agree on the sign. They span 0.59 eV, or 13% of their mean size.", "parts_in_r²SCAN_eV": {"initial_state": -4.49, "screening": -0.02}, "alignment_and_images_included_in_r²SCAN_eV": -1.32, "reference_sites_in_r²SCAN": [{"neighbours": "4 Cu at 2.13 Å", "Bader_charge_e": -0.55}]}, {"line": "Cu 2p", "atom": "Cu5", "which": "the Cu whose bonds the defect changes most, or one of several such, which is on or near a site of its own, 1.4 Å from the nearest part of the defect", "neighbours_in_r²SCAN": "1 H at 1.76 Å, 1 O at 2.04 Å and 4 Cu at 2.45 to 2.64 Å", "Bader_charge_in_r²SCAN_e": 0.29, "against": "the line of Cu in the perfect crystal", "shift_eV": {"r²SCAN": -0.96, "HSE06": -0.99, "PBEsol": -0.92}, "agreement_between_methods": "The three methods agree on the sign. They span 0.07 eV, or 7% of their mean size.", "parts_in_r²SCAN_eV": {"initial_state": -1.04, "screening": 0.08}, "alignment_and_images_included_in_r²SCAN_eV": -0.77, "reference_sites_in_r²SCAN": [{"neighbours": "2 O at 1.84 Å", "Bader_charge_e": 0.55}]}, {"line": "O 1s", "atom": "O1", "which": "of the O at and around the defect, the one with the largest initial-state shift, which is part of the defect itself, on no site of O's own or sharing one", "neighbours_in_r²SCAN": "5 Cu at 1.86 to 2.34 Å", "Bader_charge_in_r²SCAN_e": -1.12, "against": "the line of O in the perfect crystal", "shift_eV": {"r²SCAN": -2.54, "HSE06": -2.78, "PBEsol": -2.42}, "agreement_between_methods": "The three methods agree on the sign. They span 0.36 eV, or 14% of their mean size.", "parts_in_r²SCAN_eV": {"initial_state": -2.33, "screening": -0.21}, "alignment_and_images_included_in_r²SCAN_eV": -0.78, "reference_sites_in_r²SCAN": [{"neighbours": "4 Cu at 1.84 Å", "Bader_charge_e": -1.1}]}], "structure_in_r²SCAN": {"shape": "One O lies between the sites, with 5 Cu at 1.86 to 2.34 Å. One Cl lies between the sites, with 5 Cu at 2.24 to 2.67 Å and 1 O at 2.82 Å. One H lies between the sites, with 4 Cu at 1.54 to 1.76 Å. A 4-fold site of O is empty, 4.92 Å from the O, 4.82 Å from the Cl and 1.64 Å from the H. A 4-fold site of O is empty, 1.60 Å from the O, 1.54 Å from the Cl and 2.62 Å from the H. The two empty sites are 4.25 Å apart. Of the host's other atoms, these have drawn together: Cu–Cu from 3.00 to 2.46 Å, Cu–Cu from 3.00 to 2.45 Å, Cu–Cu from 3.00 to 2.48 Å, Cu–Cu from 3.00 to 2.33 Å and Cu–Cu from 3.00 to 2.48 Å, and 1 more pairs.", "largest_force_eV_per_Å": 0.03, "triplet_above_the_closed_shell_at_this_structure_and_k_point_eV": 0.77, "nearest_and_most_shifted_atoms": {"columns": "atom, x, y and z (Å from the defect's middle), Bader charge (e), and initial-state shift (eV; Cl 2p, Cu 2p and O 1s) from its own site in the perfect crystal, or for one of the defect's own atoms from its reference", "rows": ["O1 1.068 -1.051 1.646 -1.12 -2.33", "Cl2 -1.092 1.102 1.551 -0.69 -4.49", "H3 0.088 -0.112 -1.394 -0.31 –", "Cu4 0.826 1.003 -2.502 +0.29 -1.07", "Cu5 -1.029 -0.873 -2.515 +0.29 -1.04", "Cu6 0.815 -0.782 -0.207 +0.53 -1.47", "Cu7 -0.927 0.917 -0.678 +0.46 -1.07", "Cu8 0.736 -0.778 -4.227 +0.18 -0.84", "Cu9 -0.921 0.862 -4.247 +0.19 -0.82", "Cu10 -0.600 -1.373 2.401 +0.58 -1.34", "Cu11 1.388 0.611 2.417 +0.58 -1.34", "Cu12 3.250 -1.221 2.381 +0.59 -1.32", "Cu13 1.222 -3.261 2.390 +0.59 -1.34", "Cu14 -1.195 3.404 2.624 +0.59 -1.32", "Cu15 -3.394 1.190 2.641 +0.58 -1.35", "O16 2.355 -2.350 3.611 -1.10 -1.24", "O17 2.076 -2.230 -0.876 -1.10 -1.39"]}, "references": {"Cl_O(+1)": "One Cl lies on a 4-fold site of O, with 4 Cu at 2.13 Å."}, "primitive_cell_Å": ["4.2470 0.0000 0.0000", "0.0000 4.2470 0.0000", "0.0000 0.0000 4.2470"], "supercell_matrix": [[-2, 1, 2], [2, -2, 1], [2, 1, 2]], "nearest_image_Å": 12.7}, "run_times": ["r²SCAN relaxation in VASP, with core levels and a triplet's single point, 2 runs (120 to 121 atoms): 814 to 2,755 s each on 16 vCPUs (AMD EPYC).", "r²SCAN relaxation of the perfect cell in VASP, with core levels (120 atoms): 454 s on 16 vCPUs (AMD EPYC).", "r²SCAN single point in VASP, and its Bader charges in critic2, 3 runs (120 to 121 atoms): 354 to 458 s each on 16 vCPUs (AMD EPYC, Intel Xeon).", "r²SCAN single points without a core hole and with each, in VASP, from a semilocal warm-up, 4 runs (120 to 121 atoms): 505 to 1,286 s each on 16 vCPUs (AMD EPYC).", "HSE06 single point without a core hole, in VASP, from a semilocal warm-up, 3 runs (120 to 121 atoms): 1,612 to 2,543 s each on 16 vCPUs (AMD EPYC, Intel Xeon).", "HSE06 single point with a core hole, in VASP, from a semilocal warm-up, 6 runs (120 to 121 atoms): 1,105 to 2,500 s each on 16 vCPUs (AMD EPYC, Intel Xeon).", "PBEsol single points without a core hole and with each, in VASP, from a semilocal warm-up, 4 runs (120 to 121 atoms): 308 to 974 s each on 16 vCPUs (AMD EPYC).", "PBEsol single point without a core hole, in VASP, from a semilocal warm-up (120 atoms): 175 s on 16 vCPUs (AMD EPYC)."]}